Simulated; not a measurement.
{"formula": "NaInTaCl6", "space_group": "P-31c", "property": "magnetic ground state among collinear orders", "method": {"name": "r²SCAN+rVV10", "program": "dft", "known_error": "On insulators without a U in our tests, it told rightly whether a magnet has a net moment or is an antiferromagnet in 124 of 135, missed measured ordered moments by 0.4 μB on average, and gave an order to 9 of 22 that really have none. Its competing phases and elements may have used any of our builds. Put on one zero, their energies agreed within 0.13 meV per atom in nine of ten, but about one magnetic run in fifty ended in another state."}, "notes": ["The moments are spins alone, and a site's is that within a sphere whose radius is about 0.4 of its atom's shortest bond. That holds only a third to three quarters of a 4d or 5d ion's spin.", "The values with spin–orbit coupling rest on a further run, with no atom moved and the spins started along c. All the others leave it out.", "Without a U, the gap in r²SCAN+rVV10 of a compound with moments on an open d shell can be several times too narrow.", "The magnetic orders were compared without spin–orbit coupling, which is strong on Ta, and can change which is lowest."], "caution": "Some of these results are doubtful; see the notes after them.", "structure": {"cell": {"a": 6.852, "c": 12.59}, "sites": [["Na", "2c", "1/3", "2/3", 0.25], ["In", "2b", 0, 0, 0], ["Ta", "2d", "2/3", "1/3", 0.25], ["Cl", "12i", 0.0379, 0.3914, 0.6376]], "relaxed_in": "r²SCAN+rVV10", "starting_structure": "a calculated one from the Alexandria database"}, "values": {"magnetic_order": "ferromagnetic", "kind_of_order_is_decided_in_this_method": false, "net_moment_μB_per_formula_unit": 1.0, "magnetisation_T": 0.046, "site_moments_μB": {"Ta": 0.55}, "with_spin_orbit": {"sizes_of_spin_moments_μB": {"Ta": 0.54}, "net_spin_moment_μB_per_formula_unit": 0.98}, "without_it_on_the_same_k_points": {"sizes_of_spin_moments_μB": {"Ta": 0.55}, "net_spin_moment_μB_per_formula_unit": 1.0}, "list_of_orders_from_another_structure_or_filling": [{"order": "parallel spins", "energy_meV_per_magnetic_atom": 0}, {"order": "spins opposed in none of the Ta–Ta pairs at 6.83 Å and all at 7.40 Å", "energy_meV_per_magnetic_atom": 0.2}, {"order": "spins opposed in all of the Ta–Ta pairs at 6.83 Å and none at 7.40 Å", "energy_meV_per_magnetic_atom": 0.7}, {"order": "spins opposed in half of the Ta–Ta pairs at 6.83 Å and half at 7.40 Å", "energy_meV_per_magnetic_atom": 1.3}]}, "ground_state": {"method": "r²SCAN+rVV10", "program": "dft", "energy_above_hull_meV_per_atom": 99}, "notes_on_the_results": {"notes": ["By their coarse meshes of k-points, the list's energies can be several meV off.", "The runs in the list of orders had another structure, spin state or filling of the orbitals than the ground state, so their energies don't measure the coupling of its spins.", "The magnetic order is undecided, since the lowest states are too close to rank with confidence. One of them has opposed spins and no net moment, and the values are for another.", "This is the lowest state found from 15 collinear starts. The list's distances and energies, per Ta, are from rougher runs with fewer k-points, on one structure close to the final one. With the two compared states relaxed and with the full k-points, the best other state lies 0.2 meV per Ta higher. The gap depends on the order: in r²SCAN+rVV10 and on the same k-points, another state, with opposed spins and no net moment, has a gap that is 0.23 eV wider. The list leaves out further states, from +2.1 up.", "Parallel spins gain 65 meV per Ta on leaving the crystal's symmetry, under which the electrons share a degenerate level's orbitals equally. That comes from filling some of those orbitals rather than others, together with the distortion, and mostly from the filling if the atoms hardly move.", "A distortion to a lower symmetry strains the crystal by up to 0.9% and shifts atoms by up to 0.03 Å, which is averaged out in the structure that is given. Before that averaging, Ta has 6 Cl (2 at 2.40, 2 at 2.42 and 2 at 2.43 Å)."]}}